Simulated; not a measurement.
{"formula": "TlCuRhBr6", "space_group": "C2", "property": "relaxed structure and formation energy", "method": {"name": "r²SCAN+rVV10", "program": "our DFT code"}, "notes": ["A learned potential took the relaxation's first steps, and DFT finished it. No distortion of lower symmetry was looked for, except any that an order of spins or orbitals brings, so the crystal may be unstable against one.", "The values with spin–orbit coupling rest on a further run, with no atom moved and the spins started along c. All the others leave it out. In our tests on six compounds, our DFT code and VASP differed by 0.01 eV per atom on average in the coupling's effect on the formation energy.", "The hull is built from a list of measured and predicted phases of these elements, in the same method. Most of those were relaxed by a learned potential and then loosely by DFT, which in a few left the potential's cell as it was.", "In our tests the cohesive energies of 22 transition metals missed by 0.4 eV per atom on average, and a compound carries its elements' errors in proportion.", "Without spin–orbit coupling, which lowers free atoms of Tl, Pb, Bi and Po, the cohesive energy is too high.", "A label such as Br1 counts that element's sites, in the structure's order.", "The formation energy is relative to hcp Tl, fcc Cu, fcc Rh and solid Br₂.", "Our list of phases has no other structure of this formula, so none was compared.", "r²SCAN binds monovalent Cu in halides too weakly against divalent Cu and the metal, by 0.3 to 0.5 eV for each Cu atom in our tests against measurement. So it makes the real CuCl, CuBr and CuI unstable, and halides with less Cu too stable.", "Its gap is called direct or indirect in the zone of the magnetic cell, which is twice as large as the crystal's primitive cell and folds its bands.", "Without a U, the gap in r²SCAN+rVV10 of a compound with moments on an open d shell can be several times too narrow.", "r²SCAN+rVV10 can choose the wrong magnetic order, or give one to a crystal that really has none."], "caution": "Some of these results are doubtful; see the notes after them.", "values": {"formation_energy_eV_per_atom": -0.54, "energy_above_hull_meV_per_atom": 66, "cohesive_energy_eV_per_atom": 2.9, "band_gap_eV": 0.33, "gap_is_direct": false, "least_direct_gap_eV": 0.37, "density_g_per_cm3": 5.38, "volume_Å3_per_atom": 29.17, "magnetic_order": "antiferromagnetic", "kind_of_order_is_decided_in_this_method": false, "net_moment_μB_per_formula_unit": 0.0, "formation_energy_with_spin_orbit_eV_per_atom": -0.52, "band_gap_with_spin_orbit_eV": 0.31, "dimensions_of_bonding": 3, "is_polar": true, "nearest_neighbours_Å": {"Cu–Br": 2.43, "Rh–Br": 2.47, "Tl–Br": 3.17}, "neighbours": {"Tl": "6 Br (2 at 3.17, 2 at 3.18 and 2 at 3.22 Å) [TlBr₆ octahedron, angles 80 to 103°]", "Cu": "6 Br (2 at 2.43, 2 at 2.61 and 2 at 2.67 Å) [CuBr₆ octahedron, angles 78 to 99°]", "Rh": "6 Br (2 at 2.47, 2 at 2.49 and 2 at 2.50 Å) [RhBr₆ octahedron, angles 85 to 96°]", "Br1": "1 Rh at 2.47 Å, 1 Cu at 2.67 Å (Rh–Br–Cu 98°) and 1 Tl at 3.18 Å", "Br2": "1 Cu at 2.43 Å, 1 Rh at 2.50 Å (Cu–Br–Rh 98°) and 1 Tl at 3.22 Å", "Br3": "1 Rh at 2.49 Å, 1 Cu at 2.61 Å (Rh–Br–Cu 94°) and 1 Tl at 3.17 Å"}, "shortest_distances_of_other_pairs_Å": {"Cu–Rh": 3.72}, "lowest_mixture_of_other_formulas": [{"formula": "Tl3Rh2Br9", "space_group": "P6_3/mmc", "share_of_atoms": 0.518, "formation_energy_eV_per_atom": -0.737, "structure_is_by_analogy": true}, {"formula": "CuBr2", "space_group": "C2/m", "share_of_atoms": 0.333, "formation_energy_eV_per_atom": -0.422, "structure_is_from": "the Materials Project"}, {"formula": "RhBr3", "space_group": "C2/m", "share_of_atoms": 0.148, "formation_energy_eV_per_atom": -0.563, "structure_is_from": "the Materials Project"}], "energy_above_that_mixture_meV_per_atom": 66}, "structure": {"cell": {"a": 6.452, "b": 11.481, "c": 7.088, "beta": 90.87}, "sites": [["Tl", "2a", 0, 0, 0], ["Cu", "2b", 0, 0.3328, 0.5], ["Rh", "2b", 0, 0.6707, 0.5], ["Br", "4c", 0.1412, 0.5132, 0.302], ["Br", "4c", 0.1851, 0.8202, 0.3085], ["Br", "4c", 0.1933, 0.1856, 0.2838]], "relaxed_in": "r²SCAN+rVV10", "before_relaxation": {"source": "a calculated one from the Alexandria database", "space_group": "P312", "cell": {"a": 6.67, "c": 7.314}, "sites": [["Tl", "1a", 0, 0, 0], ["Cu", "1d", "1/3", "2/3", 0.5], ["Rh", "1f", "2/3", "1/3", 0.5], ["Br", "6l", 0.3722, 0.0105, 0.6956]]}}, "notes_on_the_results": {"notes": ["The lowest orders lie so close that the rougher and the final runs rank them differently, so the kind of order isn't decided.", "The crystal's relaxation began in space group P312 with 9 atoms in the primitive cell, and didn't keep that symmetry.", "Through its 6 Br, Tl shares corners with 6 Cu and 6 Rh. Through its 6 Br, Cu shares edges with 3 Rh, and corners with 6 Tl. Through its 6 Br, Rh shares edges with 3 Cu, and corners with 6 Tl.", "Against the structure on which the magnetic orders were first compared, the lowest one's relaxation strains the crystal by up to 1.6% and shifts atoms by up to 0.10 Å.", "Spin–orbit coupling changes the gap by at most a third, and on average narrows the direct gaps by under a third of the least one, so the bands are taken not to be inverted by it."], "on_the_method": {"known_error": "On compounds with a large volume per atom in our tests, it missed measured formation enthalpies by 0.06 eV per atom and volumes by 1.7% on average. Its competing phases and elements may have used any of our builds. Put on one zero, their energies agreed within 0.13 meV per atom in nine of ten, but about one magnetic run in fifty ended in another state."}}, "run_times": {"relaxation_and_ground_state": ["The learned potential PET-MAD, first guess at the structure, which DFT may not use (9 atoms): 11 s on 4 vCPUs (AMD EPYC).", "Our DFT code, r²SCAN+rVV10 single point, 11 runs (9 atoms): from 19 s (81 k-points, light settings) to 43 s (4×4×4 k-mesh, spin-polarised, light settings) on 4 vCPUs (Intel Xeon), summing to 5.9 min.", "Our DFT code, r²SCAN+rVV10 single point, 8 runs (spin-polarised, light settings): from 10 s (18 atoms, 50 k-points) to 31 s (18 atoms, 48 k-points) on 16 vCPUs (Intel Xeon), summing to 2.7 min.", "Our DFT code, r²SCAN+rVV10 relaxation, 7 runs (spin-polarised): from 24 s (9 atoms, 448 k-points, 2 steps) to 3.4 min (18 atoms, 72 k-points, 9 steps) on 16 vCPUs (Intel Xeon), summing to 11 min.", "Our DFT code, r²SCAN+rVV10 single point with band energies, 3 runs (18 atoms, spin-polarised): from 20 s (24 k-points, bands at 9 k-points) to 2.2 min (256 k-points, bands at 93 k-points) on 16 vCPUs (Intel Xeon), summing to 4.0 min.", "Our DFT code, r²SCAN+rVV10+SOC single point with band energies, 2 runs (18 atoms, 24 k-points): 32 s (bands at 9 k-points) and 58 s (with a search for the band edges over many further k-points) on 16 vCPUs (Intel Xeon).", "Together these used 5.5 vCPU-hours."]}}